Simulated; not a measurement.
{"formula": "PdTe", "space_group": "P6_3/mmc", "property": "phonon-limited electrical resistivity", "method": {"name": "Harmonic phonons and their coupling to the electrons by linear response in PBEsol, with spin–orbit coupling, and then the Boltzmann equation, whose result our own script scales to the converged plasma energy", "program": "dft", "known_error": "In our tests on 16 heavy metals it gave 0.6 to 1.3 times the measured resistivities, and typically 0.85 times."}, "notes": ["The mesh of phonons stands for a supercell 11 Å wide. The electrons' smearing of 0.4 eV, with which the phonons were calculated, can hide a weak charge-density wave. For the sums over the Fermi surface, the phonons and their coupling were interpolated onto a much denser mesh.", "The resistivity that is given without an axis is the inverse of the conductivity's mean over directions, the mean free path is a mean too, and the plasma energy a root mean square.", "In our tests on 19 superconductors, which were without spin–orbit coupling, λ in PBEsol missed the value inferred from experiment by a factor of 1.4 on average.", "It's in PBEsol since the DFT code's linear response in r²SCAN doesn't take spin–orbit coupling."], "caution": "Some of these results are doubtful; see the notes after them.", "structure": {"cell": {"a": 4.183, "c": 5.739}, "sites": [["Pd", "2a", 0, 0, 0], ["Te", "2c", "1/3", "2/3", 0.25]], "relaxed_in": "r²SCAN", "starting_structure": "a measured one from the Crystallography Open Database"}, "values": {"resistivity_300K_microohm_cm": 27, "resistivity_by_axis_300K_microohm_cm": {"a": 31, "c": 22}, "resistivity_rise_300K_percent_per_K": 0.34, "resistivity_77K_microohm_cm": 5.7, "resistivity_of_8nm_wire_along_best_of_three_axes_300K_microohm_cm": 33, "current_weighted_mean_free_path_300K_nm": 4.8, "drude_lifetime_300K_fs": 5.8, "electronic_thermal_conductivity_by_wiedemann_franz_300K_W_per_m_K": 27, "plasma_energy_eV": 5.5, "plasma_energy_by_axis_eV": {"a": 5.2, "c": 6.2}, "root_mean_square_fermi_speed_1e6_m_per_s": 0.59, "states_of_both_spins_at_fermi_level_per_eV_per_atom": 0.7, "electron_phonon_coupling_lambda": 0.71, "transport_electron_phonon_coupling": 0.76, "phonon_energy_below_which_half_of_the_transport_coupling_lies_meV": 9.8, "phonon_energy_below_which_half_of_the_resistivity_at_77K_lies_meV": 9.0}, "measured": ["Measured: electron–phonon coupling constant 0.7 (polycrystal, by McMillan's formula, McMillan formula from Tc and a Debye temperature of 200 K).", "Measured: resistivity 61.7 μΩ cm (NiAs-type hexagonal, single crystal, 300 K, four-probe resistivity)."], "ground_state": {"method": "r²SCAN", "program": "dft", "energy_above_hull_meV_per_atom": 23, "magnetic_order": "none"}, "notes_on_the_results": {"notes": ["The values aren't for the structure given, but for the one to which it relaxes again in PBEsol without spin–orbit coupling, where its volume is 3.3% smaller.", "The density of states is averaged over much less than 0.1 eV, and a mean over that range differs from it.", "In μΩ cm, the resistivity is 1207 times the transport coupling, λ_tr, over the square of the plasma energy in eV, times 0.98 for how fully 300 K excites the phonons, and times 0.93 for the rest: the current favours the states that scatter least, and the bands change within kT of the Fermi level. The rise with temperature and the value at 77 K are by Ziman's formula, which at 77 K lay 10 to 80% above the full Boltzmann equation in our tests.", "The wire is a square one along c, the best of three directions at right angles, whose walls scatter every electron diffusely. Wires in other directions may differ: in our two tests on cubic metals, they gave up to 7% more in NiAl, and about twice as much in ReO₃.", "The mean free path isn't scaled to the converged plasma energy, and its convergence with the mesh for the Fermi surface wasn't checked. With an eighth of the points on the mesh for the Fermi surface, the resistivity comes out 8% lower, and changes by up to 8% along single directions, and the wire's differs by 2%. That is usually mostly the coarser mesh's own error, and no error bar. The density of states on the mesh for the Fermi surface is 8% below the converged one, so λ is probably about as much too low. The figure that is given for the states at the Fermi level is the converged one, and not the mesh's. There were 2 runs, in which the phonons' mesh, the k-points and the Fermi surface's mesh stood for supercells of the following widths. At 11, 34 and 90 Å, the Fermi surface wasn't well resolved, and λ was 0.65. The run at 11, 34 and 135 Å gave this result. The phonons' own mesh wasn't refined. At q = (0.5, 0, 0) and q = (0.5, 0, 0.5) in the reciprocal axes of the cell that is given, where a distortion would double the primitive cell, the phonons are merely interpolated, so an instability there could be missed.", "The Fermi level lies on a narrow peak, where the density of states is 36% above its mean over about 0.2 eV either way. The smeared phonons don't feel that peak, and scattering would wash it out, so λ may be too high. Spin fluctuations are left out, and if they are strong here they would add to the resistivity.", "The remaining notes are on the crystal's structure and ground state.", "Learned potentials relaxed some other structures of this formula and put them higher, and DFT didn't calculate them, so one may still be lower."]}, "run_times": {"this_property": ["PBEsol single point (4 atoms, 144 k-points): 4 s on 4 vCPUs (AMD EPYC).", "PBEsol relaxation, 2 runs (4 atoms): 9 s (567 k-points, 5 steps) and 21 s (3,072 k-points, 6 steps) on 4 vCPUs (AMD EPYC).", "PBEsol+SOC DFPT electron–phonon coupling with its ground state, Boltzmann resistivity and Eliashberg equations, 2 runs (4 atoms, 486 k-points, 18-point q-mesh): 33 min (9,216-point fine k- and q-mesh) and 56 min (31,104-point fine k- and q-mesh) on 60 vCPUs (Intel Xeon).", "Together these used 89 vCPU-hours."]}}